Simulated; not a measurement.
{"formula": "K2AuP", "space_group": "Cmcm", "property": "point defect", "of": {"defect": "interstitial Au"}, "method": {"name": "r²SCAN+rVV10 supercell at one k-point, searched from several starting structures in PBEsol, corrected for its size, and set against HSE06's band edges", "program": "VASP 6.6.1, with our DFT code for the band edges and the permittivity, and pydefect 0.10.1 for the correction"}, "notes": ["Charges from +3 to −1 were calculated, in a supercell of 48 atoms whose images lie 9.7 Å apart. There, at one mean-value k-point, away from Γ, VASP relaxed twelve defect structures with PBEsol, and then, with r²SCAN+rVV10, the best at each charge that the defect held. A relaxation stops, often at its first step in the second functional, once it is predicted to gain under 4 meV more in the first or 8 meV in the second, and that gain is counted. One that runs out of steps may have up to 50 meV left. The size correction (after Kumagai and Oba) uses a static permittivity of 7.5 to 15.5 by axis.", "Where Au has a partly filled d or f shell, its levels are less sure, since r²SCAN misplaces such a shell.", "The remaining notes are on the crystal's structure and ground state.", "The gap in r²SCAN+rVV10 is typically 20 to 30% too narrow, by our tests."], "caution": "Some of these results are doubtful; see the notes after them.", "values": {"host_band_gap_eV": 1.49, "stable_charges": [1, -1], "further_charges_may_be_stable": true, "transition_levels": [{"charges": "+1/-1", "above_valence_band_eV": 1.38, "below_conduction_band_eV": 0.11}], "formation_energy_with_fermi_level_at_valence_band_top_eV": {"+1": 0.75, "-1": 3.51}, "formation_energy_with_fermi_level_in_mid_gap_eV": 1.49, "growth_for_these_energies": {"favours_the_defect": "most", "chemical_potentials_from_elements_at_0_K_eV": {"Au": -0.2}, "in_equilibrium_with": ["solid K₃Au₃P₂ (structure by analogy)", "solid KAu₂ from the Materials Project"]}, "opposite_growth": {"chemical_potentials_from_elements_at_0_K_eV": {"Au": -0.93}, "in_equilibrium_with": ["solid K₅AuP₂ from the Materials Project", "solid K₅P₄ (structure by analogy)"], "adds_to_formation_energy_eV": 0.73}}, "structure": {"cell": {"a": 9.68, "b": 7.396, "c": 6.086}, "sites": [["K", "8g", 0.1716, 0.3541, 0.25], ["Au", "4a", 0, 0, 0], ["P", "4c", 0, 0.7485, 0.25]], "relaxed_in": "r²SCAN+rVV10", "starting_structure": "a measured one from the Crystallography Open Database"}, "ground_state": {"method": "r²SCAN+rVV10", "program": "our DFT code", "energy_above_hull_meV_per_atom": 0, "magnetic_order": "none"}, "notes_on_the_results": {"notes": ["Aligned by the mean electrostatic potential, HSE06's valence-band top lies 0.30 eV below r²SCAN+rVV10's, and its conduction-band bottom 0.08 eV above r²SCAN+rVV10's, whose gap is 1.11 eV with the supercell's settings. These values leave out spin–orbit coupling, which narrows the ground state's gap by 0.10 eV. Unless it is said below, a deep level stays put while those edges move, so its depth changes by that edge's shift.", "The level (+1/−1) takes more than one electron at once, but there the charge 0 lies 0.07 eV higher by a hydrogen-like estimate, so near that a negative U isn't shown.", "At a charge of +1, it has 2 P at 2.40 Å, and 2 K atoms have moved 0.7 Å away from it. At a charge of −1, it has 1 P at 2.36 Å and 2 Au at 2.73 to 2.82 Å, and one Au atom has moved 1.3 Å away from it.", "From its element at 0 K, whatever else that would form, it costs 0.20 eV less.", "With the Fermi level at the valence-band top, the formation energy is 1.94 eV at a charge of +3. By these runs that charge is never stable, and in a larger cell the defect may not keep it.", "The level (+1/−1) lies so near the conduction-band bottom that the charge −1 may not be stable. Only its likeliest places were calculated, so a lower one may have been missed. Only the nearest neighbours are listed, so longer bonds may be left out."], "on_the_method": {"known_error": "This sort of defect wasn't checked systematically, but donors' levels deeper than 0.1 eV were 0.4 eV from measured ones on average, and anion vacancies' 0.6 eV; formation energies were 0.5 eV off for Schottky and Frenkel pairs, nearly all in halides, and a like calculation of neutral oxygen vacancies was 0.8 eV off."}}, "run_times": {"this_property": ["Our DFT code, r²SCAN single point, 2 runs (8 atoms): 8 s (48 k-points) and 9 s (180 k-points) on 4 vCPUs (AMD EPYC).", "Our DFT code, r²SCAN single point with band energies, 2 runs (8 atoms, 48 k-points): 8 s (bands at 8 k-points) and 9 s (bands at 70 k-points) on 4 vCPUs (AMD EPYC).", "Our DFT code, HSE06 single point with band energies (8 atoms, 105 k-points, bands at 1 k-point): 71 s on 16 vCPUs (AMD EPYC).", "Our DFT code, r²SCAN single point with band energies (8 atoms, 105 k-points, bands at 4 k-points): 8 s on 4 vCPUs (AMD EPYC).", "Our DFT code, r²SCAN DFPT Γ-point phonons, permittivity and Born charges with their ground state (8 atoms, 5×5×5 k-mesh, further k-points of its own for the field's response): 44 s on 16 vCPUs (AMD EPYC).", "pydefect, finite-size charge corrections, 13 runs: 2 to 3 s each on 4 vCPUs (AMD EPYC), summing to 35 s.", "Its runs, timed or not, include those on the perfect crystal, and any on an element, but not those behind its hull of competing phases."]}}